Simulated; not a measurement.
{"formula": "Ag2In2SnS6", "space_group": "C2/m", "property": "band gap under pressure", "method": {"name": "r²SCAN, from cells of slightly less and more volume with the shape and atoms relaxed, at 0 K", "program": "dft", "known_error": "In our tests of r²SCAN on nine mostly stiff crystals without moments, the gap's dE/d ln V was on average 1.0 eV from the measured one and its dE/dP 7 meV per GPa, though a soft crystal's error per GPa can be many times that."}, "notes": ["The slopes leave out spin–orbit coupling, which can change them.", "The remaining notes are on the crystal's structure and ground state.", "r²SCAN puts Cu's and Ag's filled d levels too high, so such a compound's gap is typically 0.6 to 1.1 eV too narrow, and can close."], "structure": {"cell": {"a": 6.552, "b": 11.234, "c": 6.739, "beta": 103.41}, "sites": [["Ag", "4g", 0, 0.1507, 0], ["In", "4h", 0, 0.3324, 0.5], ["Sn", "2c", 0, 0, 0.5], ["S", "4i", 0.2732, 0, 0.2817], ["S", "8j", 0.2089, 0.1655, 0.7274]], "relaxed_in": "r²SCAN", "starting_structure": "a calculated one from the Alexandria database"}, "values": {"gap_slope_with_pressure_meV_per_GPa": -360, "gap_slope_with_log_volume_eV": 8.35, "least_direct_gap_slope_with_log_volume_eV": 13.2, "hydrostatic_bulk_modulus_GPa": 23.2}, "ground_state": {"method": "r²SCAN", "program": "dft", "energy_above_hull_meV_per_atom": 36, "band_gap_eV": 1.03, "band_gap_with_spin_orbit_eV": 1.02, "magnetic_order": "none"}, "notes_on_the_results": {"notes": ["With 0.5% less and more volume (steps of 0.005 in ln V), and the shape and atoms relaxed, the pressure changes by +0.116 and −0.116 GPa, which is a bulk modulus of 23.2 GPa. Each 1% of volume changes a by 0.20%, b by 0.09% and c by 0.31%, and the angles too.", "The r²SCAN gap changes by −41.5 meV when squeezed and by +42.0 meV when stretched, so dE/d ln V is 8.35 eV and dE/dP is −360.3 meV per GPa.", "The least direct gap changes by −66.1 meV when squeezed and by +65.5 meV when stretched, so its dE/d ln V is 13.16 eV and its dE/dP is −567.6 meV per GPa.", "The usual steps of 2%, with a looser tolerance on the forces, were set aside, since their modulus differed from that of a first calculation of the elastic constants. The cause may be numerical, but these results may also hold only for small changes of volume.", "The three cells that give the values were all relaxed in the DFT code. The run times, inputs and messages also cover those of the larger steps."]}, "run_times": {"this_property": ["r²SCAN relaxation in a fixed cell, 9 runs (11 atoms, 192 k-points): from 13 s (3 steps) to 24 s (6 steps) on 16 vCPUs (AMD EPYC), summing to 2.6 min.", "r²SCAN single point with band energies (11 atoms, 96 k-points, bands at 60 k-points): 8 s on 16 vCPUs (AMD EPYC).", "r²SCAN single point with band energies, 2 runs (11 atoms, 36 k-points, bands at 60 k-points): 13 to 15 s each on 4 vCPUs (AMD EPYC).", "r²SCAN relaxation in a fixed cell, 5 runs (11 atoms, 192 k-points): from 45 s (4 steps) to 3.0 min (3 steps) on 4 vCPUs (Intel Xeon), summing to 7.2 min.", "r²SCAN single point with band energies, 3 runs (11 atoms, 36 k-points, bands at 60 k-points): 22 to 26 s each on 4 vCPUs (Intel Xeon), summing to 73 s.", "Together these used 79 vCPU-minutes."]}}